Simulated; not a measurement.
{"material": "amorphous SiO₂/largely crystalline HfO₂ with an oxide layer of 75% Dy and 25% Ce", "family": "dipole layers between amorphous silica and largely crystalline hafnia", "design": {"dopant": "Ce", "codopant": "Dy", "share": 75}, "added_cations_1e14_per_cm2": {"Ce": 1.81, "Dy": 5.44}, "method": "Learned potentials made this structure. NEP89 quenched the two films, and PET-MAD relaxed them, and then, with every mass set to 25 u, melted the middle of the stack at 5000 K, held it at 3200 K for 4.5 ps, cooled it to 1400 K in 9 ps and then to 100 K, and relaxed it. r²SCAN in our DFT code at 500 eV (PAW, Γ point, dipole correction) then relaxed it for up to 12 steps, towards 0.12 eV/Å. Atoms tagged 0 stayed where the potentials put them, and those tagged 2 moved as one body. The undoped stacks' and crystalline oxides' values were calculated beforehand in our DFT code, with the same PAW files. A threshold shift is the vacuum step of a blank, which is the same stack with a layer of HfO₂, less this stack's. The learned potential is poor for open 4f shells, so it melted Y in place of Dy, and only the DFT relaxation tells the two apart. There Dy is trivalent, with its 4f electrons held in the core, so their levels are left out of the gap.", "check_against_measurements": "This method missed its check: for six elements, differences between mean shifts were 0.32 V off, where 0.25 was allowed and predicting no change gives 0.44. That supports a large change's direction, and not its size. The other quantities are unchecked. No measured shift was compared for Ce. Measured with Dy alone, in other stacks: about −0.25 V from a 1 nm cap, of which an unknown share reached the interface (Van Elshocht et al., Journal of Vacuum Science and Technology B 27, 209, 2009).", "limits": "There is no silicon channel, gate metal or fixed charge, and the layer was put at the interface by hand. The potentials have no explicit long-range electrostatics. PET-MAD's energies favour large dipoles more than r²SCAN's do, so it probably exaggerates differences between layers. The slab's free faces can set its gap. The melt's height is fixed by an assumed volume for each oxide, which the added thickness mostly repeats.", "note": "This is one small glass. Its step scatters from glass to glass by 0.6 to 1.2 V, depending on the layer, so only the mean of many is a prediction. A state's shares are as our DFT code divides it among the atoms, and another division would give other shares.", "caution": "Some of these results are doubtful; see the notes after them.", "zero_of_the_shifts": "The blank only adds HfO₂ to HfO₂, which should shift nothing, yet its vacuum step lies 0.26 ± 0.05 V from that of the stack with no layer, for an unknown cause. So the zero of these shifts is unsure by about that much, and those from the blank were mostly more negative than the measured ones.", "threshold_shift_of_all_cells_V": {"mean": -0.515, "standard_error": 0.065, "cells": 123, "mean_from_the_stack_with_no_layer": -0.246}, "r2SCAN": {"vacuum_step_hafnia_less_silica_eV": -1.203, "slab_gap_eV": 1.496, "highest_filled_state_shares": {"Si": 0.0, "O": 0.95, "Hf": 0.05, "Dy": 0.0, "Ce": 0.0}, "lowest_empty_state_shares": {"Si": 0.0, "O": 0.04, "Hf": 0.0, "Dy": 0.0, "Ce": 0.96}, "threshold_shift_V": -0.216, "largest_force_left_eV_per_angstrom": 0.117, "dopants": {"Ce": {"effective_coordination_number": 4.29, "oxygen_bond_angstrom": 2.191, "share_of_its_oxygens_on_Si": 0.11, "share_of_its_oxygens_on_Hf": 0.56}, "Dy": {"effective_coordination_number": 5.5, "oxygen_bond_angstrom": 2.307, "share_of_its_oxygens_on_Si": 0.52, "share_of_its_oxygens_on_Hf": 0.48}}, "Si_O_Si_bridges": 42, "oxygens_on_one_Si": 12, "O_O_bonds": 0}, "structure_from_the_learned_potentials": {"cell_angstrom": [10.5, 10.5, 29.0], "elements": "Si O O Si Si Si Si O O Si Si O Si O O O O O O Si O O Si O O O O Si O Si O Si O O O O O O Si O O O Si O Si O Si Si O Si O Si Si O O Si O O O O O O O Si O Si O O O O O O O O O Hf Hf Hf O O O Hf O Hf O Hf O Hf Hf Hf O O O Hf O O Hf Hf O O Hf Hf O O O Hf O O Hf O O Hf O O O O O Hf Hf O O Hf O O Hf O O Hf Hf O O O O O O O O O O O Hf O O O Dy O Dy Ce O O Dy Dy O O Dy O O Dy Ce O O O O O O", "tags": "000110000011010101110110011001011111011101001111100011011110010010101010121212222212222122112112112121211122111211212122112212222111211211211122111111111111111111111", "positions_angstrom": [[0.76, 0.581, 5.817], [4.452, 4.374, 7.983], [8.65, 3.185, 6.706], [7.505, 2.486, 11.798], [9.74, 3.481, 10.251], [4.683, 7.5, 6.516], [5.706, 1.906, 5.909], [0.191, 9.733, 6.523], [2.17, 0.05, 5.164], [8.631, 1.666, 6.117], [8.036, 7.433, 10.624], [4.319, 7.936, 10.395], [9.533, 9.768, 7.666], [2.721, 2.228, 14.838], [4.379, 6.017, 5.903], [0.478, 2.533, 10.5], [1.183, 1.844, 6.742], [3.513, 1.649, 12.439], [7.656, 3.87, 12.659], [9.316, 1.063, 13.674], [5.341, 3.475, 5.644], [5.625, 9.924, 9.07], [8.758, 5.101, 12.538], [3.704, 10.429, 7.419], [3.813, 7.754, 7.872], [8.567, 0.965, 15.134], [9.592, 7.944, 10.533], [9.352, 4.511, 7.31], [2.787, 3.875, 6.006], [3.354, 0.985, 14.036], [4.206, 8.718, 5.526], [6.175, 3.64, 15.762], [10.283, 9.933, 9.076], [8.299, 2.719, 10.418], [10.296, 2.344, 13.604], [7.424, 8.593, 19.784], [7.197, 1.58, 5.366], [6.932, 8.582, 10.98], [3.24, 4.319, 9.183], [7.978, 6.326, 11.797], [8.646, 0.603, 7.359], [3.425, 3.86, 10.721], [1.56, 3.396, 6.953], [2.054, 3.38, 8.498], [3.143, 7.459, 9.312], [0.805, 9.858, 11.448], [0.369, 8.93, 10.189], [4.646, 1.282, 11.311], [1.726, 8.209, 9.63], [7.62, 7.162, 7.665], [9.89, 1.242, 5.123], [4.726, 0.668, 8.449], [5.48, 9.112, 10.48], [4.687, 0.304, 14.561], [8.622, 8.436, 7.662], [1.034, 9.506, 13.019], [7.414, 6.821, 9.239], [4.108, 1.386, 9.765], [8.135, 1.179, 12.561], [9.582, 4.357, 8.906], [0.354, 4.46, 6.674], [1.141, 7.942, 13.175], [4.675, 0.869, 5.189], [4.265, 4.461, 6.358], [2.232, 10.333, 13.708], [3.661, 10.243, 5.794], [2.795, 5.894, 9.359], [8.454, 5.859, 7.081], [9.435, 5.504, 13.94], [5.608, 1.663, 7.526], [5.943, 2.213, 11.533], [6.298, 7.531, 6.778], [9.946, 4.974, 20.165], [6.386, 1.528, 23.874], [7.08, 6.802, 18.079], [4.948, 1.527, 22.348], [5.929, 1.682, 18.502], [10.204, 5.022, 22.344], [6.061, 10.276, 22.062], [8.831, 5.021, 23.812], [3.535, 6.782, 21.869], [10.198, 1.526, 22.346], [9.731, 3.274, 18.079], [4.946, 8.528, 22.354], [3.533, 10.28, 21.866], [7.534, 10.275, 23.446], [8.793, 3.267, 21.861], [3.115, 6.678, 19.777], [7.536, 6.774, 23.447], [7.537, 3.272, 23.444], [2.264, 8.484, 19.338], [0.375, 1.269, 16.388], [3.575, 8.532, 23.826], [0.611, 5.051, 18.336], [5.629, 4.967, 16.614], [8.786, 6.777, 21.862], [3.3, 10.104, 19.774], [8.618, 10.212, 19.756], [1.134, 8.527, 23.874], [7.433, 5.178, 20.031], [2.284, 6.777, 23.451], [8.495, 3.359, 19.787], [6.07, 3.275, 22.053], [9.943, 1.581, 20.162], [4.274, 10.02, 18.046], [3.155, 3.184, 19.728], [0.82, 3.274, 22.053], [6.392, 5.023, 23.874], [0.494, 1.624, 18.362], [4.397, 3.319, 18.187], [2.122, 1.266, 19.561], [2.286, 3.274, 23.448], [2.045, 4.948, 19.958], [9.855, 8.528, 20.278], [0.813, 6.776, 22.06], [4.75, 8.612, 20.259], [0.811, 10.278, 22.06], [8.679, 6.855, 19.658], [2.282, 10.278, 23.45], [8.827, 8.527, 23.817], [4.544, 6.894, 18.358], [5.885, 8.574, 18.46], [3.577, 1.527, 23.823], [3.542, 3.273, 21.865], [5.896, 5.138, 18.656], [6.062, 6.778, 22.063], [1.14, 5.024, 23.874], [10.198, 8.527, 22.346], [4.953, 5.024, 22.35], [8.333, 8.777, 15.771], [6.867, 10.405, 17.931], [6.974, 3.402, 18.419], [8.783, 10.277, 21.86], [4.591, 5.008, 20.218], [4.652, 1.528, 20.141], [6.387, 8.526, 23.877], [1.036, 8.533, 16.02], [3.184, 6.388, 15.292], [1.134, 1.53, 23.875], [7.447, 1.48, 19.885], [10.0, 9.847, 16.125], [2.17, 6.285, 17.852], [3.58, 5.026, 23.819], [8.827, 1.521, 23.819], [7.179, 6.81, 15.818], [10.163, 10.131, 13.776], [1.722, 3.132, 12.109], [4.416, 5.496, 13.317], [5.008, 10.218, 11.572], [9.928, 4.572, 11.512], [3.032, 3.91, 16.184], [9.716, 3.215, 15.64], [1.832, 3.239, 18.066], [0.82, 4.652, 16.118], [0.97, 6.305, 14.511], [6.032, 2.102, 16.378], [9.825, 10.298, 18.124], [6.506, 10.399, 15.666], [3.087, 7.972, 16.717], [2.311, 4.897, 13.328], [5.92, 6.503, 13.977], [5.622, 8.37, 16.359], [9.749, 6.461, 18.027], [7.71, 4.059, 15.53], [5.031, 3.772, 14.567]]}, "structure_after_r2SCAN": {"cell_angstrom": [10.5, 10.5, 29.0], "elements": "Si O O Si Si Si Si O O Si Si O Si O O O O O O Si O O Si O O O O Si O Si O Si O O O O O O Si O O O Si O Si O Si Si O Si O Si Si O O Si O O O O O O O Si O Si O O O O O O O O O Hf Hf Hf O O O Hf O Hf O Hf O Hf Hf Hf O O O Hf O O Hf Hf O O Hf Hf O O O Hf O O Hf O O Hf O O O O O Hf Hf O O Hf O O Hf O O Hf Hf O O O O O O O O O O O Hf O O O Dy O Dy Ce O O Dy Dy O O Dy O O Dy Ce O O O O O O", "tags": "000110000011010101110110011001011111011101001111100011011110010010101010121212222212222122112112112121211122111211212122112212222111211211211122111111111111111111111", "positions_angstrom": [[0.76, 0.581, 5.817], [4.452, 4.374, 7.983], [8.65, 3.185, 6.706], [7.368, 2.394, 11.647], [9.637, 3.392, 10.186], [4.683, 7.5, 6.516], [5.706, 1.906, 5.909], [0.191, 9.733, 6.523], [2.17, 0.05, 5.164], [8.631, 1.666, 6.117], [7.986, 7.408, 10.611], [4.283, 7.921, 10.375], [9.533, 9.768, 7.666], [2.441, 2.193, 14.607], [4.379, 6.017, 5.903], [0.348, 2.409, 10.421], [1.183, 1.844, 6.742], [3.29, 1.517, 12.314], [7.535, 3.74, 12.56], [9.124, 0.945, 13.507], [5.341, 3.475, 5.644], [5.625, 9.935, 9.088], [8.61, 4.976, 12.449], [3.704, 10.429, 7.419], [3.813, 7.754, 7.872], [8.307, 0.907, 14.923], [9.537, 7.916, 10.505], [9.352, 4.511, 7.31], [2.787, 3.875, 6.006], [3.108, 0.91, 13.911], [4.206, 8.718, 5.526], [5.835, 3.595, 15.482], [10.263, 9.928, 9.071], [8.153, 2.692, 10.274], [10.109, 2.222, 13.462], [7.087, 8.526, 19.427], [7.197, 1.58, 5.366], [6.883, 8.55, 11.002], [3.24, 4.31, 9.191], [7.914, 6.258, 11.741], [8.646, 0.603, 7.359], [3.421, 3.877, 10.745], [1.56, 3.396, 6.953], [2.054, 3.38, 8.498], [3.115, 7.447, 9.29], [0.751, 9.844, 11.39], [0.328, 8.89, 10.152], [4.505, 1.221, 11.265], [1.682, 8.171, 9.586], [7.62, 7.162, 7.665], [9.89, 1.242, 5.123], [4.726, 0.668, 8.449], [5.444, 9.092, 10.477], [4.436, 0.236, 14.423], [8.622, 8.436, 7.662], [0.864, 9.393, 12.939], [7.362, 6.82, 9.223], [4.007, 1.353, 9.719], [8.007, 1.05, 12.331], [9.582, 4.357, 8.906], [0.354, 4.46, 6.674], [0.998, 7.824, 12.996], [4.675, 0.869, 5.189], [4.265, 4.461, 6.358], [2.016, 10.212, 13.704], [3.661, 10.243, 5.794], [2.789, 5.883, 9.362], [8.454, 5.859, 7.081], [9.212, 5.333, 13.894], [5.608, 1.663, 7.526], [5.789, 2.166, 11.476], [6.298, 7.531, 6.778], [9.598, 4.841, 19.889], [6.037, 1.4, 23.614], [6.701, 6.693, 17.797], [4.598, 1.399, 22.088], [5.59, 1.657, 18.233], [9.854, 4.894, 22.084], [5.711, 10.148, 21.801], [8.481, 4.893, 23.552], [3.185, 6.654, 21.609], [9.849, 1.398, 22.085], [9.374, 3.133, 17.771], [4.596, 8.4, 22.094], [3.183, 10.152, 21.606], [7.184, 10.147, 23.186], [8.443, 3.139, 21.601], [2.737, 6.524, 19.539], [7.187, 6.647, 23.186], [7.187, 3.144, 23.184], [1.79, 8.291, 19.535], [0.146, 1.042, 16.144], [3.225, 8.404, 23.566], [0.287, 4.949, 18.085], [5.163, 4.829, 16.365], [8.437, 6.649, 21.602], [2.859, 9.894, 19.564], [8.323, 10.096, 19.542], [0.785, 8.399, 23.613], [7.081, 5.087, 19.778], [1.934, 6.649, 23.191], [8.168, 3.254, 19.518], [5.72, 3.147, 21.793], [9.612, 1.461, 19.902], [3.587, 9.56, 17.7], [2.8, 3.018, 19.475], [0.47, 3.146, 21.793], [6.042, 4.895, 23.614], [0.154, 1.505, 18.069], [4.039, 3.183, 17.93], [1.774, 1.103, 19.265], [1.936, 3.146, 23.187], [1.688, 4.8, 19.719], [9.486, 8.4, 20.012], [0.463, 6.648, 21.8], [4.441, 8.549, 19.978], [0.461, 10.15, 21.8], [8.317, 6.746, 19.378], [1.932, 10.15, 23.19], [8.477, 8.399, 23.557], [4.176, 6.771, 18.104], [5.501, 8.44, 18.184], [3.227, 1.399, 23.562], [3.192, 3.145, 21.605], [5.541, 5.048, 18.406], [5.712, 6.65, 21.803], [0.79, 4.896, 23.613], [9.848, 8.399, 22.086], [4.603, 4.896, 22.09], [8.001, 8.674, 15.515], [6.215, 10.323, 17.593], [6.652, 3.347, 18.158], [8.433, 10.149, 21.599], [4.244, 4.874, 19.956], [4.299, 1.387, 19.848], [6.037, 8.398, 23.616], [0.684, 8.323, 15.757], [2.91, 6.18, 15.088], [0.784, 1.402, 23.615], [7.119, 1.358, 19.553], [9.722, 9.672, 15.908], [1.779, 6.253, 17.633], [3.23, 4.898, 23.558], [8.477, 1.394, 23.559], [6.85, 6.7, 15.531], [9.936, 9.992, 13.617], [1.473, 2.966, 12.134], [4.083, 5.38, 12.992], [4.921, 10.178, 11.56], [9.814, 4.436, 11.485], [2.755, 3.869, 15.984], [9.342, 3.227, 15.4], [1.484, 3.126, 17.828], [0.529, 4.532, 15.917], [0.68, 6.238, 14.402], [5.764, 2.064, 16.091], [9.428, 10.187, 17.86], [6.269, 10.318, 15.41], [2.894, 7.858, 16.37], [1.973, 4.822, 13.158], [5.589, 6.414, 13.684], [5.27, 8.224, 16.052], [9.364, 6.313, 17.748], [7.345, 4.142, 15.346], [4.763, 3.688, 14.227]]}, "notes_on_the_results": {"known_limit": "Where our DFT code holds a lanthanide's 4f shell in the core, it uses pslibrary's PAW files with an added f projector. That projector was set by agreement with VASP, so a repeat in VASP isn't wholly independent. "}, "run_times": ["melt and quench of 2 cells with the learned potential PET-MAD, 64 runs (165 atoms): 2,135 to 6,013 s each on 4 vCPUs (AMD EPYC, Intel Xeon).", "r²SCAN relaxation in our DFT code, 128 runs (165 atoms): 300 to 4,334 s each on 16 vCPUs (AMD EPYC, Intel Xeon).", "HSE06 single point in our DFT code, 4 runs (165 atoms): 596 to 1,143 s each on 16 vCPUs (AMD EPYC, Intel Xeon)."]}